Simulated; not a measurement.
{"material": "amorphous SiO₂/largely crystalline HfO₂ with an oxide layer of 75% Nb and 25% Y", "family": "dipole layers between amorphous silica and largely crystalline hafnia", "design": {"dopant": "Y", "codopant": "Nb", "share": 75}, "added_cations_1e14_per_cm2": {"Nb": 5.44, "Y": 1.81}, "method": "Learned potentials made this structure. NEP89 quenched the two films, and PET-MAD relaxed them, and then, with every mass set to 25 u, melted the middle of the stack at 5000 K, held it at 3200 K for 4.5 ps, cooled it to 1400 K in 9 ps and then to 100 K, and relaxed it. r²SCAN at 500 eV (PAW, Γ point, dipole correction) then relaxed it for up to 12 steps, towards 0.12 eV/Å. Atoms tagged 0 stayed where the potentials put them, and those tagged 2 moved as one body. The undoped stacks' and crystalline oxides' values were calculated beforehand in the DFT code, with the same PAW files. A threshold shift is the vacuum step of a blank, which is the same stack with a layer of HfO₂, less this stack's.", "check_against_measurements": "This method missed its check: for six elements, differences between mean shifts were 0.32 V off, where 0.25 was allowed and predicting no change gives 0.44. That supports a large change's direction, and not its size. The other quantities are unchecked. No measured shift was compared for Nb. Measured with Y alone, in other stacks: −0.14 V for 0.1 nm of its oxide, and −0.22 V for 0.7 nm (Zheng et al., IEEE Transactions on Electron Devices, 2022).", "limits": "There is no silicon channel, gate metal or fixed charge, and the layer was put at the interface by hand. The potentials have no explicit long-range electrostatics. PET-MAD's energies favour large dipoles more than r²SCAN's do, so it probably exaggerates differences between layers. The slab's free faces can set its gap. The melt's height is fixed by an assumed volume for each oxide, which the added thickness mostly repeats.", "note": "This is one small glass. Its step scatters from glass to glass by 0.6 to 1.2 V, depending on the layer, so only the mean of many is a prediction. A state's shares are as the DFT code divides it among the atoms, and another division would give other shares.", "zero_of_the_shifts": "The blank only adds HfO₂ to HfO₂, which should shift nothing, yet its vacuum step lies 0.26 ± 0.05 V from that of the stack with no layer, for an unknown cause. So the zero of these shifts is unsure by about that much, and those from the blank were mostly more negative than the measured ones. This layer's mean shift is negative from the blank and positive from the stack with no layer, so the calculation doesn't show which way it moves a threshold.", "threshold_shift_of_all_cells_V": {"mean": -0.268, "standard_error": 0.062, "cells": 126, "mean_from_the_stack_with_no_layer": 0.007}, "r2SCAN": {"vacuum_step_hafnia_less_silica_eV": -1.953, "slab_gap_eV": 3.608, "highest_filled_state_shares": {"O": 0.95, "Si": 0.0, "Hf": 0.03, "Nb": 0.01, "Y": 0.01}, "lowest_empty_state_shares": {"O": 0.29, "Si": 0.0, "Hf": 0.05, "Nb": 0.65, "Y": 0.0}, "threshold_shift_V": 0.723, "largest_force_left_eV_per_angstrom": 0.108, "dopants": {"Nb": {"effective_coordination_number": 4.63, "oxygen_bond_angstrom": 1.923, "share_of_its_oxygens_on_Si": 0.0, "share_of_its_oxygens_on_Hf": 0.76}, "Y": {"effective_coordination_number": 6.21, "oxygen_bond_angstrom": 2.272, "share_of_its_oxygens_on_Si": 0.0, "share_of_its_oxygens_on_Hf": 0.93}}, "Si_O_Si_bridges": 47, "oxygens_on_one_Si": 2, "O_O_bonds": 0}, "structure_from_the_learned_potentials": {"cell_angstrom": [10.5, 10.5, 30.0], "elements": "O Si O O Si Si O O O O O Si O Si O Si O O Si O O O O Si Si O Si O Si O Si O O O Si Si O O Si O O O Si O Si O Si Si Si O O O Si Si O O O Si O O O O O O O Si O O O O O O O O O Hf Hf O O O O O O O O Hf O O O O O O O Hf O O O O O O Hf Hf O O O O Hf O Hf Hf O O O Hf Hf O O O O Hf O O O Hf O Hf O O O Hf Hf Hf O Hf O Hf O Hf Hf Hf Hf O O Hf Nb Y Y Nb O O O O O O O O Nb O O Nb O O Nb O Nb O O O O O", "tags": "10000011001001100010110110111100101010111001000100110000111000100000101021221112222212211222121221111221111112211112122111212222222222111122111111111111111111111111111111", "positions_angstrom": [[8.419, 9.468, 9.752], [5.124, 1.172, 6.344], [5.323, 3.706, 8.682], [8.865, 1.651, 6.047], [7.66, 2.62, 6.566], [10.136, 1.412, 7.017], [7.67, 1.6, 12.56], [3.744, 0.445, 10.443], [8.237, 4.099, 6.313], [4.528, 6.225, 8.688], [10.015, 7.752, 13.025], [8.641, 9.618, 8.174], [7.549, 8.554, 5.322], [3.496, 1.198, 11.859], [3.05, 2.722, 11.67], [0.167, 6.698, 8.708], [8.772, 8.165, 7.472], [3.753, 8.69, 9.149], [2.847, 9.95, 9.521], [9.89, 0.076, 7.895], [0.876, 3.766, 10.147], [4.952, 1.15, 12.6], [0.75, 8.021, 7.912], [9.515, 6.979, 11.678], [0.979, 0.213, 11.351], [2.434, 0.303, 8.208], [7.296, 8.735, 10.682], [8.008, 7.552, 11.49], [2.225, 3.95, 11.037], [3.312, 4.614, 10.092], [5.025, 7.752, 8.733], [9.002, 6.321, 5.504], [6.203, 1.784, 10.392], [10.246, 2.674, 8.046], [9.192, 1.826, 12.027], [6.013, 2.256, 8.879], [10.014, 0.389, 12.038], [3.163, 4.462, 7.285], [0.001, 2.53, 9.649], [9.501, 5.385, 11.991], [6.632, 9.891, 11.587], [3.552, 1.296, 5.964], [1.809, 5.321, 6.982], [2.145, 0.501, 12.484], [9.44, 5.14, 6.532], [1.423, 5.681, 8.535], [2.34, 0.419, 6.598], [0.098, 4.52, 12.822], [8.935, 7.883, 5.863], [7.305, 10.165, 7.449], [1.574, 9.467, 10.467], [10.061, 2.955, 12.818], [4.047, 4.688, 8.677], [1.264, 8.144, 6.363], [5.156, 1.198, 7.982], [0.493, 4.634, 6.262], [6.18, 8.006, 9.799], [6.362, 0.974, 11.789], [9.117, 2.355, 10.478], [9.471, 5.82, 8.009], [0.996, 1.225, 6.192], [10.416, 8.448, 5.459], [4.451, 9.075, 17.324], [2.024, 6.709, 6.116], [6.22, 2.295, 5.854], [6.49, 9.203, 6.401], [7.465, 2.416, 8.17], [5.609, 8.139, 7.257], [10.297, 7.114, 10.232], [2.268, 9.375, 6.075], [0.944, 1.314, 10.145], [5.518, 10.246, 5.666], [4.416, 5.028, 24.628], [9.172, 6.797, 19.126], [6.901, 10.277, 22.86], [8.376, 3.278, 24.247], [10.148, 5.036, 19.329], [3.601, 8.715, 20.376], [0.879, 5.122, 20.921], [1.651, 3.274, 22.861], [4.418, 8.526, 24.624], [6.898, 3.279, 22.864], [9.623, 3.286, 22.66], [4.419, 1.527, 24.625], [0.666, 10.186, 19.132], [5.786, 5.028, 23.155], [4.376, 10.28, 22.667], [4.342, 1.788, 17.12], [1.191, 7.19, 18.871], [1.651, 6.774, 22.863], [1.976, 1.522, 24.675], [9.671, 1.53, 24.613], [3.958, 3.418, 19.04], [0.537, 5.025, 23.146], [8.68, 1.394, 20.597], [7.23, 8.529, 24.676], [1.975, 5.022, 24.676], [6.17, 1.548, 21.078], [5.575, 5.097, 17.609], [5.931, 4.542, 20.91], [9.605, 4.591, 15.862], [0.54, 8.524, 23.144], [4.372, 6.78, 22.669], [3.427, 5.266, 20.721], [8.597, 6.487, 15.657], [4.397, 10.096, 15.121], [4.864, 1.463, 19.257], [1.902, 1.68, 16.283], [5.244, 8.335, 19.077], [0.541, 1.524, 23.143], [7.231, 1.527, 24.674], [6.086, 10.275, 19.189], [6.554, 7.866, 17.218], [7.391, 10.335, 20.747], [10.27, 1.616, 19.37], [1.976, 8.526, 24.675], [1.084, 8.53, 21.091], [6.9, 6.777, 22.865], [1.653, 10.275, 22.858], [9.202, 8.283, 14.776], [6.374, 6.652, 19.561], [3.908, 6.771, 18.907], [9.669, 5.03, 24.62], [7.546, 3.206, 20.557], [9.671, 8.526, 24.616], [8.377, 6.776, 24.248], [4.371, 3.283, 22.67], [9.624, 6.778, 22.659], [7.229, 5.027, 24.678], [3.121, 3.273, 24.254], [8.377, 10.276, 24.245], [5.788, 1.527, 23.153], [9.627, 10.278, 22.659], [3.123, 10.274, 24.251], [6.388, 8.539, 21.09], [7.941, 7.026, 20.745], [0.946, 1.481, 21.04], [2.408, 7.004, 20.487], [3.123, 6.774, 24.254], [5.789, 8.528, 23.153], [2.257, 10.284, 20.522], [8.459, 5.063, 20.754], [9.667, 2.532, 15.87], [0.05, 0.688, 16.141], [3.263, 10.495, 16.642], [7.663, 2.199, 17.011], [2.512, 3.31, 20.803], [10.282, 8.448, 18.73], [0.077, 5.075, 17.423], [8.759, 8.947, 20.075], [1.649, 9.742, 16.305], [9.339, 0.822, 17.751], [5.661, 6.38, 15.003], [0.19, 5.017, 14.327], [3.546, 1.376, 20.778], [7.601, 4.226, 16.187], [2.763, 3.037, 17.376], [9.708, 10.189, 14.759], [7.28, 8.712, 14.586], [5.995, 9.278, 15.849], [6.788, 0.279, 16.381], [1.291, 3.009, 18.825], [4.936, 5.19, 19.381], [2.856, 4.458, 16.453], [6.705, 6.05, 16.324], [1.613, 4.776, 12.273], [6.564, 2.671, 18.864], [3.147, 0.272, 18.653], [9.1, 3.315, 19.045], [9.829, 8.584, 16.99]]}, "structure_after_r2SCAN": {"cell_angstrom": [10.5, 10.5, 30.0], "elements": "O Si O O Si Si O O O O O Si O Si O Si O O Si O O O O Si Si O Si O Si O Si O O O Si Si O O Si O O O Si O Si O Si Si Si O O O Si Si O O O Si O O O O O O O Si O O O O O O O O O Hf Hf O O O O O O O O Hf O O O O O O O Hf O O O O O O Hf Hf O O O O Hf O Hf Hf O O O Hf Hf O O O O Hf O O O Hf O Hf O O O Hf Hf Hf O Hf O Hf O Hf Hf Hf Hf O O Hf Nb Y Y Nb O O O O O O O O Nb O O Nb O O Nb O Nb O O O O O", "tags": "10000011001001100010110110111100101010111001000100110000111000100000101021221112222212211222121221111221111112211112122111212222222222111122111111111111111111111111111111", "positions_angstrom": [[8.417, 9.458, 9.754], [5.124, 1.172, 6.344], [5.323, 3.706, 8.682], [8.865, 1.651, 6.047], [7.66, 2.62, 6.566], [10.136, 1.412, 7.017], [7.67, 1.571, 12.547], [3.734, 0.443, 10.44], [8.237, 4.099, 6.313], [4.528, 6.225, 8.688], [10.038, 7.62, 13.075], [8.641, 9.618, 8.174], [7.549, 8.554, 5.322], [3.496, 1.193, 11.853], [3.044, 2.715, 11.676], [0.167, 6.698, 8.708], [8.772, 8.165, 7.472], [3.753, 8.69, 9.149], [2.843, 9.945, 9.519], [9.89, 0.076, 7.895], [0.867, 3.757, 10.154], [4.948, 1.134, 12.598], [0.75, 8.021, 7.912], [9.513, 6.92, 11.692], [0.98, 0.201, 11.355], [2.434, 0.303, 8.208], [7.304, 8.715, 10.685], [8.026, 7.541, 11.506], [2.217, 3.942, 11.042], [3.303, 4.604, 10.091], [5.025, 7.752, 8.733], [9.002, 6.321, 5.504], [6.198, 1.764, 10.388], [10.246, 2.674, 8.046], [9.19, 1.793, 12.016], [6.013, 2.256, 8.879], [10.018, 0.358, 12.055], [3.163, 4.462, 7.285], [-0.001, 2.52, 9.65], [9.481, 5.324, 12.006], [6.628, 9.866, 11.595], [3.552, 1.296, 5.964], [1.809, 5.321, 6.982], [2.149, 0.493, 12.485], [9.44, 5.14, 6.532], [1.423, 5.681, 8.535], [2.34, 0.419, 6.598], [0.086, 4.474, 12.846], [8.935, 7.883, 5.863], [7.305, 10.165, 7.449], [1.572, 9.459, 10.466], [10.061, 2.909, 12.823], [4.047, 4.688, 8.677], [1.264, 8.144, 6.363], [5.156, 1.198, 7.982], [0.493, 4.634, 6.262], [6.183, 7.989, 9.805], [6.357, 0.952, 11.782], [9.115, 2.324, 10.472], [9.471, 5.82, 8.009], [0.996, 1.225, 6.192], [10.416, 8.448, 5.459], [4.72, 8.863, 17.619], [2.024, 6.709, 6.116], [6.22, 2.295, 5.854], [6.49, 9.203, 6.401], [7.465, 2.416, 8.17], [5.609, 8.139, 7.257], [10.299, 7.073, 10.248], [2.268, 9.375, 6.075], [0.94, 1.305, 10.156], [5.518, 10.246, 5.666], [4.697, 4.73, 24.917], [9.428, 6.468, 19.386], [7.181, 9.979, 23.149], [8.656, 2.98, 24.536], [10.458, 4.736, 19.554], [3.866, 8.442, 20.62], [1.159, 4.819, 21.199], [1.931, 2.976, 23.15], [4.699, 8.228, 24.913], [7.178, 2.98, 23.154], [9.904, 2.988, 22.949], [4.699, 1.229, 24.914], [0.898, 9.857, 19.453], [6.066, 4.73, 23.444], [4.656, 9.981, 22.956], [4.603, 1.531, 17.414], [1.436, 6.802, 19.168], [1.931, 6.476, 23.152], [2.257, 1.224, 24.964], [9.951, 1.231, 24.902], [4.229, 3.123, 19.349], [0.818, 4.727, 23.435], [8.961, 1.056, 20.8], [7.511, 8.23, 24.965], [2.256, 4.724, 24.965], [6.464, 1.256, 21.37], [5.821, 4.826, 17.894], [6.236, 4.26, 21.199], [9.8, 4.39, 16.013], [0.821, 8.225, 23.433], [4.653, 6.482, 22.958], [3.73, 4.978, 21.024], [8.793, 6.263, 15.898], [4.681, 9.893, 15.418], [5.137, 1.179, 19.55], [2.207, 1.529, 16.476], [5.512, 8.046, 19.35], [0.821, 1.226, 23.432], [7.512, 1.228, 24.964], [6.354, 9.987, 19.49], [6.781, 7.608, 17.493], [7.661, 10.02, 21.041], [10.577, 1.31, 19.62], [2.257, 8.227, 24.964], [1.39, 8.222, 21.387], [7.18, 6.479, 23.154], [1.934, 9.977, 23.147], [9.404, 8.017, 14.925], [6.654, 6.361, 19.827], [4.185, 6.48, 19.198], [9.95, 4.732, 24.91], [7.847, 2.904, 20.836], [9.951, 8.228, 24.905], [8.657, 6.478, 24.537], [4.651, 2.985, 22.959], [9.904, 6.48, 22.948], [7.509, 4.729, 24.967], [3.402, 2.975, 24.543], [8.657, 9.978, 24.534], [6.068, 1.229, 23.442], [9.907, 9.98, 22.948], [3.404, 9.975, 24.54], [6.659, 8.232, 21.382], [8.22, 6.7, 21.015], [1.22, 1.2, 21.318], [2.682, 6.692, 20.76], [3.403, 6.475, 24.543], [6.069, 8.23, 23.442], [2.518, 9.985, 20.811], [8.774, 4.748, 21.019], [9.879, 2.332, 15.953], [0.348, 0.566, 16.234], [3.531, 10.293, 16.932], [7.986, 1.98, 17.324], [2.789, 3.017, 21.1], [10.545, 8.116, 18.997], [0.287, 4.733, 17.612], [9.018, 8.617, 20.358], [1.899, 9.587, 16.568], [9.755, 0.622, 17.898], [5.906, 6.114, 15.264], [0.192, 4.932, 14.37], [3.83, 1.073, 21.079], [7.846, 3.983, 16.48], [3.02, 2.812, 17.673], [10.011, 9.872, 14.994], [7.502, 8.512, 14.855], [6.259, 9.07, 16.16], [7.084, 0.04, 16.737], [1.555, 2.774, 19.12], [5.225, 4.892, 19.673], [3.166, 4.283, 16.842], [6.926, 5.798, 16.598], [1.598, 4.75, 12.291], [6.824, 2.415, 19.155], [3.359, 0.041, 18.933], [9.378, 3.004, 19.311], [10.08, 8.246, 17.289]]}, "run_times": ["melt and quench of 2 cells with the learned potential PET-MAD, 64 runs (170 atoms): 3,307 to 7,091 s each on 4 vCPUs (AMD EPYC, Intel Xeon).", "r²SCAN relaxation, 127 runs (170 atoms): 112 to 1,051 s each on 16 vCPUs (AMD EPYC, Intel Xeon).", "HSE06 single point, 4 runs (170 atoms): 429 to 949 s each on 16 vCPUs (AMD EPYC, Intel Xeon)."]}